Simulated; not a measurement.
{"formula": "K2NaNpCl6", "space_group": "P2_1/c", "property": "magnetic ground state among collinear orders", "method": {"name": "r²SCAN+U (U = 1 eV on Np)", "program": "dft", "known_error": "Our tests don't give its error for the magnetic order of a compound of Np or Pu, and it can choose the wrong order, or give one to a crystal that really has none."}, "notes": ["The moments are spins alone, and a site's is that within a sphere whose radius is about 0.4 of its atom's shortest bond.", "The values with spin–orbit coupling rest on a further run, with no atom moved and the spins started along c. All the others leave it out. A small change in an actinide's spin doesn't show that the coupling matters little.", "The moments on neptunium are the spins alone, without the orbital moment, which opposes the spin and is usually as large or larger. The real moments on neptunium, and their order, may be quite different, or they may vanish.", "This is the lowest state found from six collinear starts.", "With spin–orbit coupling a gap in r²SCAN+U is usually too narrow, so it needn't be nearer the real one than the gap without."], "caution": "Some of these results are doubtful; see the notes after them.", "values": {"magnetic_order": "ferromagnetic", "kind_of_order_is_decided_in_this_method": false, "net_moment_μB_per_formula_unit": 4.0, "magnetisation_T": 0.16, "site_moments_μB": {"Np": 3.7}, "with_spin_orbit": {"sizes_of_spin_moments_μB": {"Np": 3.57}, "net_spin_moment_μB_per_formula_unit": 3.88}, "without_it_on_the_same_k_points": {"sizes_of_spin_moments_μB": {"Np": 3.7}, "net_spin_moment_μB_per_formula_unit": 4.0}}, "structure": {"cell": {"a": 7.251, "b": 7.751, "c": 12.672, "beta": 124.09}, "sites": [["K", "4e", 0.2225, 0.076, 0.7499], ["Na", "2a", 0, 0, 0], ["Np", "2d", 0.5, 0, 0.5], ["Cl", "4e", 0.137, 0.1951, 0.4416], ["Cl", "4e", 0.2562, 0.701, 0.4441], ["Cl", "4e", 0.3639, 0.0399, 0.2508]], "relaxed_in": "r²SCAN+U (U = 1 eV on Np)", "starting_structure": "a calculated one from the Alexandria database"}, "ground_state": {"method": "r²SCAN+U", "program": "dft", "energy_above_hull_meV_per_atom": 29}, "notes_on_the_results": {"notes": ["The magnetic order is undecided, since the lowest states are too close to rank with confidence. One of them has opposed spins and no net moment, and the values are for another. The spins lie 7.3 Å or more apart and hardly couple, so they would be paramagnetic at all but the lowest temperatures.", "The electrons with a U may settle in several states, and this is the lowest that a search found in this cell."]}}